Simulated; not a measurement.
{"formula": "Cu3AsS4", "space_group": "I-42m", "property": "optical response and colour of a metal", "method": {"name": "r²SCAN", "program": "dft", "known_error": "In our tests on 21 metals, its reflectance near 633 nm missed the measured one by 4 percentage points in the median, but by 19 to 28 in copper, TiN and AuAl₂, and in an earlier test by 38 in VN."}, "notes": ["The spectrum is that of independent particles, without local fields or spin–orbit coupling. The free electrons' damping isn't calculated, but taken as 0.1 eV. The transitions between bands are smeared by 0.1 eV, and their lifetimes, which would smooth peaks and dips, are left out.", "A reflectance is a flat surface's at normal incidence, and the colour is that of its mirror reflection in daylight. They and ε are means over polarisations. The film is free-standing and has that mean ε, and the sunlight is AM1.5G. The sphere is far smaller than the wavelength, and a value for a range is a mean over photon energy. The dip is the lowest clear local minimum from 390 to 750 nm, and its place is only rough.", "r²SCAN puts the filled d bands of Cu too high, so any transitions from them begin too low, in a true metal by some tenths of an eV.", "The remaining notes are on the crystal's structure and ground state.", "r²SCAN puts Cu's and Ag's filled d levels too high, so such a compound's gap is typically 0.6 to 1.1 eV too narrow, and can close."], "caution": "Some of these results are doubtful; see the notes after them.", "structure": {"cell": {"a": 5.258, "c": 10.481}, "sites": [["Cu", "2a", 0, 0, 0], ["Cu", "4d", 0, 0.5, 0.25], ["As", "2b", 0, 0, 0.5], ["S", "8i", 0.2531, 0.2531, 0.1258]], "relaxed_in": "r²SCAN", "starting_structure": "a calculated one from the Materials Cloud three-dimensional crystals database, as copied in the data set Massive Atomic Diversity"}, "values": {"unscreened_plasma_energy_of_free_electrons_eV": null, "polarisation_of_plasmon_and_onset": "none, as they are those of the mean ε", "lowest_plasmon_eV": null, "interband_onset_eV": null, "reflectance_percent": {"450 nm": 32, "550 nm": 30, "633 nm": 29, "650 nm": 29}, "permittivity_at_633_nm": {"ε1": 8.9, "ε2": 5.3}, "dip_in_reflectance": {"wavelength_nm": 740, "reflectance_percent": 24}, "interband_ε2": {"0.5 eV": 5.1, "0.75 eV": 13, "1 eV": 14, "1.25 eV": 11, "1.5 eV": 6.3, "2 eV": 5.5, "3 eV": 9.6, "5 eV": 5.6}, "colour_CIELAB": {"L*": 62, "a*": 1, "b*": -3, "C*": 3}, "sunlight_absorbed_by_an_opaque_piece_percent": 67, "daylight_through_a_10_nm_film_percent": 51, "width_of_hyperbolic_range_eV": 0.0, "absorption_of_a_small_sphere_in_water_um2_per_um3": {"400 to 700 nm": 8.9, "700 to 1350 nm": 6.5}, "mean_interband_ε2_from_800_to_2500_nm": 11}, "ground_state": {"method": "r²SCAN", "program": "dft", "energy_above_hull_meV_per_atom": 22, "magnetic_order": "none"}, "notes_on_the_results": {"notes": ["In this method it is a semimetal, whose few free carriers depend on how the Fermi level is smeared. Their plasma energy comes out about 0.3 eV, which is too rough to count as a value, and the plasmon gets none either.", "Up to 8 eV, the mean ε₂ of the transitions between bands has local peaks of 15 at 0.9 eV, 9.3 at 3.1 eV and 11 at 7.1 eV. It is already over 1 at 0.3 eV, the lowest energy that is looked at, so no onset is given.", "At 633 nm, depending on the polarisation, it reflects 28% across c and 32% along c, a contrast of 4 points.", "Between 0.5 and 5 eV, a small sphere of it in water absorbs with its most prominent peak at 4.28 eV, where its cross-section for each volume is 44 μm² per μm³ and ε is 0.73 + 5.0i for the polarisation that absorbs most. The sphere's plasmon needs ε₁ near −3.5 and a small ε₂."]}, "run_times": {"this_property": ["r²SCAN single point with independent-particle optics (8 atoms, 432 k-points, 43 empty bands): 7.7 min on 4 vCPUs (AMD EPYC)."]}}